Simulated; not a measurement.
{"formula": "BaSrMgAsP", "space_group": "Cmc2_1", "property": "surface energy and band edges", "of": {"face": "(1 0 0)", "termination": "BaSrMgAsP, with BaSrMgAsP at 2.23 Å beneath it as cut"}, "method": {"name": "r²SCAN+rVV10 on a slab, with HSE06 for the band edges that are marked so", "program": "dft", "known_error": "In our tests on ten faces, ionisation energies were on average 0.4 eV off in HSE06 and 0.8 in r²SCAN, and up to 1.1 and 1.7 too low (MgO), and seven faces' affinities 0.3 and 0.4 eV off on average, and up to 0.9 and 1.2; the surface energy is untested."}, "notes": ["The band edges are the crystal's own, and leave out the face's states in the gap.", "The cut breaks 6.1 Sr–As (3.16 to 3.20 Å), 3.0 Ba–As (3.40 Å), 3.0 Ba–P (3.26 Å) and 3.0 Mg–P (2.60 Å) bonds per nm², for the two new faces together.", "The slab is bare and stoichiometric. A learned potential (PET-OMat) chose its cut and starting positions, from which r²SCAN+rVV10 relaxed it, with its middle held. A reconstruction may have been missed.", "The remaining notes are on the crystal's structure and ground state.", "The gap in r²SCAN+rVV10 is typically 20 to 30% too narrow, by our tests."], "values": {"surface_energy_J_per_m2": 1.05, "ionisation_energy_eV": 3.71, "electron_affinity_eV": 2.46, "ionisation_energy_hse06_eV": 3.85, "electron_affinity_hse06_eV": 2.29, "gap_at_face_eV": 1.08, "filled_surface_states_above_valence_top_eV": 0.17, "tensile_surface_stress_averaged_over_directions_N_per_m": 0.1, "outer_atoms_move_out_from_slab_middle_A": {"Sr": -0.11, "P": 0.02, "Ba": -0.07, "Mg": -0.08, "As": -0.14}}, "structure": {"cell": {"a": 4.463, "b": 17.176, "c": 7.645}, "sites": [["Ba", "4a", 0, 0.2064, 0], ["Sr", "4a", 0, 0.0351, 0.3307], ["Mg", "4a", 0, 0.4073, 0.1768], ["As", "4a", 0, 0.442, 0.5344], ["P", "4a", 0, 0.1624, 0.5974]], "relaxed_in": "r²SCAN+rVV10", "starting_structure": "a calculated one from the Open Quantum Materials Database", "slab": {"atoms": 80, "thickness_A": 17.9, "surface_cell": {"a": 7.64, "b": 17.18, "gamma": 90.0}}}, "ground_state": {"method": "r²SCAN+rVV10", "program": "dft", "energy_above_hull_meV_per_atom": 0, "magnetic_order": "none"}, "run_times": {"this_property": ["The learned potential PET-OMat, first guess at the structure, which DFT may not use (10 atoms): 9 s on 4 vCPUs (AMD EPYC).", "The learned potential PET-OMat, screening and relaxations of candidate slabs, 5 runs (at most 128 atoms): from 28 s (1 face) to 3.9 min (13 faces) on 16 vCPUs, summing to 7.0 min.", "r²SCAN+rVV10 relaxation in a fixed cell, 7 runs (cell with vacuum): from 17 s (20 atoms, 12 k-points, 5 steps) to 7.9 min (80 atoms, 18 k-points, 7 steps) on 16 vCPUs (AMD EPYC), summing to 16 min.", "r²SCAN+rVV10 single point, 6 runs: from 10 s (10 atoms, 60 k-points) to 25 s (20 atoms, 15 k-points, cell with vacuum) on 4 vCPUs, summing to 1.7 min.", "r²SCAN+rVV10 single point, 21 runs: from 10 s (20 atoms, 36 k-points) to 4.9 min (80 atoms, 39 k-points, cell with vacuum) on 16 vCPUs (AMD EPYC), summing to 31 min.", "r²SCAN+rVV10 single point with band energies, 3 runs (cell with vacuum): from 53 s (30 atoms, 15 k-points, bands at 26 k-points) to 6.8 min (80 atoms, 39 k-points, bands at 15 k-points) on 16 vCPUs (AMD EPYC), summing to 11 min.", "r²SCAN+rVV10 single point with band energies, 2 runs (10 atoms, bands at 1 k-point): 8 s (36 k-points) and 10 s (48 k-points) on 4 vCPUs (Intel Xeon).", "HSE06 single point with band energies (10 atoms, 48 k-points, bands at 1 k-point): 34 s on 16 vCPUs (AMD EPYC).", "HSE06 single point, 3 runs (cell with vacuum): from 31 s (20 atoms, 6 k-points) to 4.6 min (60 atoms, 5 k-points) on 16 vCPUs (AMD EPYC), summing to 7.9 min.", "Together these used 20 vCPU-hours.", "These runs were for 6 cuts of its faces together."]}}